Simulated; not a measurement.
{"formula": "Tm2CdS4", "space_group": "Fd-3m", "property": "relaxed structure and ground state", "method": {"name": "PBE", "program": "VASP 6.6.1", "in_general": "The crystal is relaxed with density functional theory in VASP, a plane-wave PAW code, using PBE, a GGA functional, with spin. DFT starts from a learned potential's guess (PET-MAD or PET-OMat) where that lies near the starting structure, and from the starting structure too where the guess goes far. A few collinear magnetic orders are tried wherever a moment survives, and the relaxation keeps the starting symmetry unless such an order lowers it. All this is at 0 K, for perfectly ordered crystals, without zero-point energy, spin–orbit coupling, a Hubbard U or long-range dispersion forces. VASP gives the energies, forces and stresses, and our own optimiser moves the atoms and the cell, with the stress corrected for the finite cutoff.", "caveats": ["Tm's empty 4f level may really lie below the conduction band, and narrow the gap.", "Holding 4f in the core can leave false steps in formation energy against La and Lu, which keep it in the valence. We haven't measured them in PBE. A frozen 4f shell overstates the lanthanides' contraction. In our r²SCAN tests against measured cells, insulators' volumes were typically 2% too large with Pr or Nd and 1 to 2% too small with Dy to Tm, against 0.5% too large with Y, La or Lu.", "Our PAW files hold the 4f electrons of Tm in the core, as those of a trivalent ion, so its 4f moments and levels are left out unless a method treats that shell by name."]}, "notes": ["Tm is calculated as trivalent, with its 4f electrons held in the core, so their moment and levels are left out.", "Holding 4f in the core can leave false steps in formation energy against La and Lu, which keep it in the valence. We haven't measured them in PBE. A frozen 4f shell overstates the lanthanides' contraction. In our r²SCAN tests against measured cells, insulators' volumes were typically 2% too large with Pr or Nd and 1 to 2% too small with Dy to Tm, against 0.5% too large with Y, La or Lu. Tm's empty 4f level may really lie below the conduction band, and narrow the gap."], "values": {"volume_Å3_per_atom": 24.97, "density_g_per_cm3": 5.5, "formation_energy_eV_per_atom": -1.687, "band_gap_eV": 1.16, "least_direct_gap_eV": 1.16, "magnetic_order_without_4f_moments": "none"}, "structure": {"origin_choice": 2, "cell": {"a": 11.183}, "sites": [["Tm", "16c", 0, 0, 0], ["Cd", "8b", 0.375, 0.375, 0.375], ["S", "32e", 0.2419, 0.2419, 0.2419]], "relaxed_in": "PBE", "starting_structure": "a calculated one from the Materials Project", "before_relaxation": {"space_group": "Fd-3m", "origin_choice": 2, "cell": {"a": 11.115}, "sites": [["Tm", "16c", 0, 0, 0], ["Cd", "8b", 0.375, 0.375, 0.375], ["S", "32e", 0.242, 0.242, 0.242]]}}, "notes_on_the_results": {"notes": ["Relaxed Tm₂CdS₄: space group Fd-3m, 14 atoms in the primitive cell, 24.97 Å³ per atom, 5.50 g/cm³", "Neighbours: Tm has 6 S at 2.71 Å [TmS₆ octahedron, angles 86 to 94°]. Cd has 4 S at 2.58 Å [CdS₄ tetrahedron]. S has 1 Cd at 2.58 Å and 3 Tm at 2.71 Å. The shortest Tm–Tm distance is 3.95 Å.", "Formation energy: −1.687 eV per atom, from hcp Tm (space group P6_3/mmc), hcp Cd (space group P6_3/mmc) and orthorhombic S₈ (space group Fddd).", "Magnetism: no moments survive from a start with parallel spins. Tm's 4f moment is left out, since its 4f electrons are held in the core.", "Band gap (PBE): 1.16 eV, direct, at Γ."]}, "run_times": {"this_calculation": ["The learned potential PET-OMat, first guess at the structure, which DFT may not use (14 atoms): 7 s on 4 vCPUs (AMD EPYC).", "VASP, PBE single point, 2 runs (14 atoms): 27 s (4×4×4 k-mesh) and 28 s (16 k-points, spin-polarised, light settings) on 16 vCPUs (AMD EPYC).", "The learned potential PET-OMat, finite-difference Hessian to precondition DFT's relaxation (14 atoms): 8 s on 4 vCPUs (AMD EPYC).", "VASP, PBE relaxation (14 atoms, 16 k-points, 3 steps): 55 s on 16 vCPUs (Intel Xeon).", "VASP, PBE single point with band energies (14 atoms, 3×3×3 k-mesh, bands at 22 k-points): 73 s on 16 vCPUs (Intel Xeon).", "Together these used 50 vCPU-minutes."]}}